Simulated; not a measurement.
{"formula": "Ir2HfSi", "space_group": "Cmcm", "property": "plasma frequency and Fermi velocity", "method": {"name": "r²SCAN", "program": "The DFT code and BoltzTraP2 26.3.1", "known_error": "In our tests on 28 metals, its plasma frequencies missed the measured ones by 13% in the median and were mostly too high, most of all in the magnets Fe and FeSn, at 1.7 and 2.6 times the measured."}, "notes": ["BoltzTraP2 interpolated the bands from 283 irreducible k-points. The sums over the Fermi surface are at 300 K, without spin–orbit coupling. The plasma frequency is Drude's, unscreened. All electrons are taken to have one mean free path λ, which isn't calculated. Correlations that make electrons heavier are left out."], "values": {"plasma_frequency_eV": 3.29, "rms_fermi_velocity_1e5_m_per_s": 3.33, "resistivity_times_mean_free_path_1e-16_ohm_m2": 17.2, "lowest_plasma_frequency_eV": 2.39, "highest_plasma_frequency_eV": 4.53, "resistivity_times_mean_free_path_along_best_axis_1e-16_ohm_m2": 10.2, "resistivity_times_mean_free_path_along_worst_axis_1e-16_ohm_m2": 26.3}, "structure": {"cell": {"a": 3.679, "b": 9.636, "c": 6.909}, "sites": [["Ir", "8f", 0, 0.1385, 0.0467], ["Hf", "4c", 0, 0.4437, 0.25], ["Si", "4c", 0, 0.7262, 0.25]], "relaxed_in": "r²SCAN", "starting_structure": "a calculated one from the Open Quantum Materials Database"}, "ground_state": {"method": "r²SCAN", "program": "dft", "energy_above_hull_meV_per_atom": 23, "magnetic_order": "none"}, "notes_on_the_results": {"notes": ["The plasma frequency is 4.53 eV along a, 2.49 along c and 2.39 along b, with a root mean square of 3.29. On their own k-mesh, these sums have 0.57 states per eV and atom at the Fermi level.", "The resistivity times λ is 10.2 × 10⁻¹⁶ Ω m² along a, 25.8 along c and 26.3 along b, with a harmonic mean of 17.2."]}, "run_times": {"this_property": ["r²SCAN single point with band energies (8 atoms, 384 k-points, bands at 120 k-points): 24 s on 4 vCPUs (AMD EPYC).", "r²SCAN single point with band energies, 2 runs (8 atoms, 384 k-points): 10 s (bands at 283 k-points) and 13 s (bands at 320 k-points) on 16 vCPUs (AMD EPYC).", "BoltzTraP2, band interpolation and Boltzmann transport, 2 runs (8 atoms, 6 bands): 5 s (120 irreducible k-points) and 5 s (283 irreducible k-points) on 4 vCPUs (AMD EPYC).", "Together these used 8.4 vCPU-minutes."]}}